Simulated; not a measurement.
{"series": "Reduction of M(V) with only water's ligands, at a net charge of 0, to M(IV), with no proton", "what_changes": "the element M", "about": "These values are gathered from the members' own records, and the series may have further members that aren't given here. A pair of members is compared in the methods that have both. The methods disagree on it if two put it in opposite orders, each by more than any stated margin, and it's otherwise too close to tell if one is within that margin. Signs are counted likewise. A percentage is null where the mean size is within the margin. Agreement between methods doesn't show that they're right.", "quantities": [{"quantity": "standard potential against the hydrogen electrode, in V, with 12 outer waters", "methods_and_checks": ["Single points in def2-TZVPD and SMD water, with any CCSD(T) in a local approximation (DLPNO) and near its basis limit, on B3LYP-D4's structures and vibrations of the lowest forms that a learned potential proposed, at 25 °C. Any CCSD(T) has ωB97M-V's outer waters. All methods share their arrangements, which scatter by about 6 kJ/mol a solute, so small differences between members may be chance. Against 76 potentials that were measured, or follow from measured constants, ωB97M-V's values with 12 outer waters were 0.20 V off on average (34% of their mean size), with a mean error of +0.12. The other methods' average misses were: PBE0-D3(BJ) 0.19, r²SCAN-D4 0.31, CCSD(T) 0.08 (on 12). Between like-charged cases that differ only in the ion or the ligand, the 104 changes were off by 35% of their measured mean size, and 96% of the 83 of 0.2 V or more had the right sign. Within one oxidation state, the 46 changes were off by 14% of their measured mean size, and 100% of the 35 of 0.2 V or more had the right sign. The check of ωB97M-V, whose marks were 0.3 V, 50% and 85%, was passed."], "members": [{"member": "V", "note": "[VO(OH)₃] + H₂O + e⁻ ⇌ [VO(OH)₃(H₂O)]⁻.", "ωB97M-V": 0.51, "PBE0-D3(BJ)": 0.31, "r²SCAN-D4": -0.14}, {"member": "Mo", "note": "[MoO(OH)₃(H₂O)] + H₂O + e⁻ ⇌ [Mo(OH)₅(H₂O)]⁻.", "ωB97M-V": -0.64, "PBE0-D3(BJ)": -0.78, "r²SCAN-D4": -0.93}, {"member": "W", "note": "[WO(OH)₃(H₂O)₂] + e⁻ ⇌ [W(OH)₅(H₂O)]⁻.", "ωB97M-V": -1.29, "PBE0-D3(BJ)": -1.26, "r²SCAN-D4": -1.46}], "agreement": {"margin": 0.05, "all methods": {"on_each_member's_sign": {"agree": 2, "disagree": 1}, "on_each_pair's_order": {"agree": 3, "disagree": 0}}, "PBE0-D3(BJ) against ωB97M-V": {"on_each_member's_sign": {"agree": 3, "disagree": 0}, "on_each_pair's_order": {"agree": 3, "disagree": 0}, "mean_difference": -0.103, "mean_absolute_difference_as_percent_of_the_mean_size": 15.2, "mean_absolute_difference_in_changes_between_members_as_percent_of_their_mean_size": 12.8}, "r²SCAN-D4 against ωB97M-V": {"on_each_member's_sign": {"agree": 2, "disagree": 1}, "on_each_pair's_order": {"agree": 3, "disagree": 0}, "mean_difference": -0.37, "mean_absolute_difference_as_percent_of_the_mean_size": 45.5, "mean_absolute_difference_in_changes_between_members_as_percent_of_their_mean_size": 26.7}}}, {"quantity": "standard potential against the hydrogen electrode, in V, with no outer waters", "methods_and_checks": ["Single points in def2-TZVPD and SMD water, with any CCSD(T) in a local approximation (DLPNO) and near its basis limit, on B3LYP-D4's structures and vibrations of the lowest forms that a learned potential proposed, at 25 °C. Each species' form was chosen by ωB97M-V, allowing for outer waters, and so needn't be its lowest without them, or in another method. Against 76 potentials that were measured, or follow from measured constants, ωB97M-V's values with no outer waters were 0.47 V off on average (83% of their mean size), with a mean error of +0.43. The other methods' average misses were: PBE0-D3(BJ) 0.36, r²SCAN-D4 0.27, LC-ωPBE-D3(BJ) 0.44, CCSD(T) 0.29 (on 12). Between like-charged cases that differ only in the ion or the ligand, the 104 changes were off by 29% of their measured mean size, and 99% of the 83 of 0.2 V or more had the right sign. Within one oxidation state, the 46 changes were off by 18% of their measured mean size, and 100% of the 35 of 0.2 V or more had the right sign. The check of ωB97M-V, whose marks were 0.3 V, 50% and 85%, was missed."], "members": [{"member": "V", "note": "[VO(OH)₃] + H₂O + e⁻ ⇌ [VO(OH)₃(H₂O)]⁻.", "ωB97M-V": 0.21, "PBE0-D3(BJ)": -0.14, "r²SCAN-D4": -0.53, "LC-ωPBE-D3(BJ)": -0.01}, {"member": "Mo", "note": "[MoO(OH)₃(H₂O)] + H₂O + e⁻ ⇌ [Mo(OH)₅(H₂O)]⁻.", "ωB97M-V": -0.87, "PBE0-D3(BJ)": -1.19, "r²SCAN-D4": -1.32, "LC-ωPBE-D3(BJ)": -1.02}, {"member": "W", "note": "[WO(OH)₃(H₂O)₂] + e⁻ ⇌ [W(OH)₅(H₂O)]⁻.", "ωB97M-V": -1.32, "PBE0-D3(BJ)": -1.56, "r²SCAN-D4": -1.71, "LC-ωPBE-D3(BJ)": -1.44}], "agreement": {"margin": 0.05, "all methods": {"on_each_member's_sign": {"agree": 2, "disagree": 1}, "on_each_pair's_order": {"agree": 3, "disagree": 0}}, "PBE0-D3(BJ) against ωB97M-V": {"on_each_member's_sign": {"agree": 2, "disagree": 1}, "on_each_pair's_order": {"agree": 3, "disagree": 0}, "mean_difference": -0.303, "mean_absolute_difference_as_percent_of_the_mean_size": 37.9, "mean_absolute_difference_in_changes_between_members_as_percent_of_their_mean_size": 7.2}, "r²SCAN-D4 against ωB97M-V": {"on_each_member's_sign": {"agree": 2, "disagree": 1}, "on_each_pair's_order": {"agree": 3, "disagree": 0}, "mean_difference": -0.527, "mean_absolute_difference_as_percent_of_the_mean_size": 65.8, "mean_absolute_difference_in_changes_between_members_as_percent_of_their_mean_size": 22.9}, "LC-ωPBE-D3(BJ) against ωB97M-V": {"on_each_member's_sign": {"agree": 2, "disagree": 0, "too_close_to_tell": 1}, "on_each_pair's_order": {"agree": 3, "disagree": 0}, "mean_difference": -0.163, "mean_absolute_difference_as_percent_of_the_mean_size": 20.4, "mean_absolute_difference_in_changes_between_members_as_percent_of_their_mean_size": 6.5}}}]}